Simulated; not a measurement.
{"formula": "BaLa4Te5", "space_group": "C2/m", "property": "orbital make-up of the electronic states", "method": {"name": "r²SCAN+rVV10, with Löwdin's projections of the states", "program": "our DFT code", "known_error": "In our tests on 61 crystals, our DFT code and VASP agreed within 0.05 eV on a centre and 1 point on a share nine times in ten, but another choice of orbitals often changes a share by 10 to 60% of itself, and typically moves a centre by 0.1 eV, or by 0.3 for an early metal's d and 0.7 for a metal's p."}, "notes": ["Our DFT code projects the states on free atoms' orbitals, made orthogonal by Löwdin's method, and our own script averages over energy, so counts and shares are approximate.", "A shell's centre is the mean energy of the middle 80% of its filled states, over all its element's atoms, and its marks are the means around their 10% and 90% points. Its count includes its share of the bonds, so a formally empty shell has one too.", "Energies are from the Fermi level, and states are counted down to −12 eV, or −17 for Ba 5p, La 5d, Te 5s and Te 5p. A shell may have gaps between its marks, so its centre is a mean and needn't be a level. Weight in a distant band can pull a mark far out, and the centre too.", "Densities of states are of both spins, and are converged to about 5%, except beside narrow peaks and in dips. Those at the Fermi level are averaged over about 0.1 eV, so beside a steep edge they take in its tail.", "The rest of the states lies in shells that aren't named, such as most elements' outer s, or in no orbital, as between the atoms. Most metals' empty p shells aren't projected on, so their neighbours' counts and shares take in part of that weight.", "The empty d shell of Ba is projected on for the shares, and not for the counts.", "The d shells of Ba and La are wide enough to take in part of the neighbours' states, so their weight in the filled states and at the Fermi level can be too high.", "The f shell of La is empty in the free atom, so its count is mixed in from other states, and its weight in the filled states and at the Fermi level depends much on the projection.", "These states are calculated without spin–orbit coupling, which would split Ba 5p and Te 5p."], "values": {"filled_shells": {"Ba 5p": {"electrons_per_atom": 6.0, "centre_eV": -14.51, "lower_mark_eV": -14.6, "upper_mark_eV": -13.4}, "La 5d": {"electrons_per_atom": 2.2, "centre_eV": null, "lower_mark_eV": null, "upper_mark_eV": -0.2}, "La 4f": {"electrons_per_atom": 0.2, "centre_eV": -2.09, "lower_mark_eV": -4.1, "upper_mark_eV": -0.1}, "Te 5s": {"electrons_per_atom": 1.6, "centre_eV": -12.11, "lower_mark_eV": -12.6, "upper_mark_eV": -11.8}, "Te 5p": {"electrons_per_atom": 4.6, "centre_eV": -3.86, "lower_mark_eV": -4.8, "upper_mark_eV": -3.1}}, "states_at_the_fermi_level_per_eV_per_atom": 0.6, "mean_states_per_eV_per_atom_in_ranges_from_the_fermi_level": {"−1.5 to 0 eV": 0.27, "−0.3 to 0 eV": 0.49, "0 to 0.3 eV": 0.7, "0 to 1.5 eV": 3.35}, "shares_at_the_fermi_level_percent": {"La 5d": 65, "La 4f": 15, "Ba 5d": 8, "Te 5p": 5, "the rest": 6}, "states_at_the_fermi_level_per_eV_per_atom_of_its_element": {"Ba 5d": 0.47, "La 5d": 0.97, "La 4f": 0.22, "Te 5s": 0.003, "Te 5p": 0.064}}, "structure": {"cell": {"a": 15.403, "b": 4.623, "c": 11.361, "beta": 119.55}, "sites": [["Ba", "2a", 0, 0, 0], ["La", "4i", 0.2005, 0, 0.7891], ["La", "4i", 0.4044, 0, 0.5998], ["Te", "2c", 0, 0, 0.5], ["Te", "4i", 0.2015, 0, 0.3105], ["Te", "4i", 0.3902, 0, 0.1028]], "relaxed_in": "r²SCAN+rVV10", "starting_structure": "a calculated one from the Alexandria database"}, "ground_state": {"method": "r²SCAN+rVV10", "program": "our DFT code", "energy_above_hull_meV_per_atom": 22, "magnetic_order": "none"}, "notes_on_the_results": {"notes": ["Part of La 5d lies far down, among the s bands, which pull its lower mark down to −8.4 eV, and can pull its centre too, which comes out at −2.98 eV, so neither is given as a value.", "Within 1.5 eV of the Fermi level the density of states, per eV and atom and averaged over about 0.1 eV, is highest (11.24) at +1.35 eV. Unaveraged, it is under 0.002, as in a gap or a very light band, from about −2.58 to −1.43 eV."]}, "run_times": {"this_property": ["Our DFT code, r²SCAN+rVV10 single point with density of states, 2 runs (10 atoms, 8×8×8 k-mesh, 16×16×16 k-mesh for the density of states): 3.3 to 3.5 min each on 16 vCPUs (AMD EPYC).", "Of these, the runs added for the analysis of the shells (methods run: r²SCAN+rVV10) used 53 vCPU-minutes.", "Of these, the runs added for the analysis of the Fermi level (methods run: r²SCAN+rVV10) used 56 vCPU-minutes.", "A calculation may also rest on runs that weren't added for it."]}}